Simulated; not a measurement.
{"formula": "Al", "space_group": "Fm-3m", "property": "dilute substitutional solute", "of": {"solute": "Cu"}, "method": {"name": "r²SCAN supercell, relaxed in a fixed cell and corrected for its strain", "program": "dft", "known_error": "In pure non-magnetic metals, plain r²SCAN missed 22 measured heats of solution by 0.13 eV on average and up to 0.5, 32 changes of volume by 0.6 Å³ and up to 3.8, with transition metals' the worst, and 18 bindings with a vacancy by 0.07 eV and up to 0.2, and all three heats at saturation were 0.3 to 0.7 eV too high."}, "notes": ["One atom of Cu took the place of one of Al in a supercell of 48 atoms that repeats every 9.8 Å, and the atoms were relaxed in the fixed cell.", "No site between the atoms was calculated. Each relaxation kept its starting symmetry, so a lower form with less would have been missed. Zero-point motion and the entropy of vibrations are left out."], "caution": "The crystal's structure or ground state is in some doubt; see the notes after the results.", "values": {"replaces": "Al", "heat_of_solution_from_its_element_eV": -0.11, "heat_of_solution_at_saturation_eV": 0.52, "change_of_volume_Å3_per_solute_atom": -5.4, "strongest_binding_with_a_neighbouring_vacancy_eV": 0.02}, "structure": {"cell": {"a": 3.993}, "sites": [["Al", "4a", 0, 0, 0]], "relaxed_in": "r²SCAN", "starting_structure": "a measured one from the Crystallography Open Database"}, "ground_state": {"method": "r²SCAN", "program": "dft", "energy_above_hull_meV_per_atom": 0, "magnetic_order": "none"}, "notes_on_the_results": {"notes": ["Its heat of solution is −0.11 eV, counted from fcc Cu (space group Fm-3m), so dissolving it gives off heat. At saturation the heat is 0.52 eV, with a chemical potential, counted from the element at 0 K, of −0.63 eV for Cu, in equilibrium with solid CuAl₂ from the Materials Project. The higher that is, the less dissolves.", "Relaxing moves the nearest atoms: 12 Al by 0.04 Å inwards on average. By the cell's stress and the host's bulk modulus, each atom of Cu would shrink the crystal by 5.4 Å³, or 34% of a mean atom's volume. The Cu has next to no moment.", "Its binding energy with a vacancy of Al at 2.82 Å is 0.02 eV, which is too little to tell from none. There the Cu moves 0.08 Å away from the empty site. That is counted from the solute and the vacancy in cells of their own, with every cell corrected for its strain.", "The remaining notes are on the crystal's structure and ground state.", "Learned potentials relaxed some other structures of this formula and put them higher, and DFT didn't calculate them, so one may still be lower."]}, "run_times": {"this_property": ["Choice of a supercell: 5 s on 16 vCPUs (Intel Xeon).", "r²SCAN single point, 3 runs (1 atom, 10,080 k-points): 21 to 46 s each on 4 vCPUs (Intel Xeon), summing to 1.8 min.", "r²SCAN single point, 5 runs: from 26 s (48 atoms, 3×3×3 k-mesh, spin-polarised) to 2.9 min (48 atoms, 210 k-points) on 16 vCPUs (Intel Xeon), summing to 7.2 min.", "r²SCAN relaxation in a fixed cell, 6 runs (3×3×3 k-mesh): from 11 s (48 atoms, 3 steps) to 1.9 min (48 atoms, 4 steps) on 16 vCPUs (Intel Xeon), summing to 3.9 min.", "Together these used 3.1 vCPU-hours.", "Its runs, timed or not, include those on the perfect crystal, but not any shared ones behind its elements' energies and its competing phases."]}}